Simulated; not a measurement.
{"formula": "Cu3TaSe3S", "space_group": "R3m", "property": "Seebeck coefficient against doping and temperature", "of": {"carriers": "electrons"}, "method": {"name": "Boltzmann equation at a constant relaxation time, on HSE06's bands with spin–orbit coupling, as our own script fitted them to its levels and r²SCAN's", "program": "The DFT code and BoltzTraP2 26.3.1", "known_error": "In our only tests with gaps over 1 eV in r²SCAN, on three oxides and TiCoSb, whose gaps reach 2.2 eV, it fell short of all 14 measured coefficients, typically by a third."}, "notes": ["BoltzTraP2 interpolated the bands from 233 k-points that symmetry leaves distinct, and misses further points near the edges by about 1 meV.", "Each mass is that of one parabolic band with as many electrons and the same conductivity or Seebeck coefficient.", "The values without an axis are for grains of all orientations side by side.", "While one sign of carrier conducts, the coefficient depends on how the relaxation time changes with energy, and not on its length. The second set of values has scattering in proportion to the density of states, which in doped crystals missed measurements by more, nearly always falling short, and sometimes had the wrong sign.", "The highest power factor is sought among the dopings of 10¹⁷ to 10²¹ per cm³ that give the coefficient the carriers' own sign, and leave the Fermi level within 0.5 eV of the gap.", "Doping only moves the Fermi level in the static crystal's bands, which is crude at 10²¹ per cm³. Phonon drag and polarons are left out, and whether the crystal can be so doped or so heated isn't calculated.", "The remaining notes are on the crystal's structure and ground state.", "r²SCAN puts Cu's and Ag's filled d levels too high, so such a compound's gap is typically 0.6 to 1.1 eV too narrow, and can close."], "structure": {"cell": {"a": 7.89, "c": 9.894}, "sites": [["Cu", "9b", 0.1637, 0.8363, 0], ["Ta", "3a", 0, 0, 0.1703], ["Se", "9b", 0.1689, 0.8311, 0.25], ["S", "3a", 0, 0, 0.9368]], "relaxed_in": "r²SCAN", "starting_structure": "a calculated one from the Materials Project"}, "values": {"net_doping_per_cm3": [1e+18, 1e+19, 1e+20, 1e+21], "seebeck_coefficient_microvolt_per_K": {"300 K": [-632, -434, -240, -75], "600 K": [-706, -508, -310, -120], "900 K": [-742, -544, -345, -149]}, "seebeck_coefficient_with_scattering_by_density_of_states_microvolt_per_K": {"300 K": [-588, -390, -198, -43], "600 K": [-664, -466, -269, -87], "900 K": [-704, -506, -308, -116]}, "seebeck_coefficient_by_axis_microvolt_per_K": {"a": {"300 K": [-632, -434, -240, -74], "600 K": [-706, -508, -310, -120], "900 K": [-741, -543, -345, -149]}, "c": {"300 K": [-632, -434, -240, -75], "600 K": [-707, -508, -311, -121], "900 K": [-743, -544, -346, -151]}}, "conductivity_over_relaxation_time_1e18_per_ohm_m_s": {"300 K": [0.022, 0.22, 2.3, 22], "600 K": [0.021, 0.21, 2.1, 19], "900 K": [0.018, 0.18, 1.8, 16]}, "conductivity_over_relaxation_time_by_axis_1e18_per_ohm_m_s": {"a": {"300 K": [0.023, 0.23, 2.4, 23], "600 K": [0.022, 0.22, 2.2, 20], "900 K": [0.019, 0.19, 1.9, 17]}, "c": {"300 K": [0.021, 0.21, 2.1, 21], "600 K": [0.02, 0.2, 2.0, 18], "900 K": [0.017, 0.17, 1.7, 15]}}, "fermi_level_above_the_conduction_band_bottom_eV": {"300 K": [-0.13, -0.07, 0.0, 0.12], "600 K": [-0.31, -0.19, -0.06, 0.1], "900 K": [-0.51, -0.33, -0.15, 0.06]}, "conductivity_mass_in_electron_masses": {"300 K": [1.3, 1.3, 1.2, 1.3], "600 K": [1.3, 1.3, 1.3, 1.5], "900 K": [1.5, 1.5, 1.6, 1.7]}, "seebeck_mass_in_electron_masses": {"300 K": [2.9, 2.9, 2.9, 2.6], "600 K": [2.6, 2.6, 2.6, 2.3], "900 K": [2.3, 2.3, 2.3, 2.0]}, "highest_power_factor_over_relaxation_time_1e10_W_per_m_K2_s": {"300 K": 16, "600 K": 32, "900 K": 38}, "doping_at_that_power_factor_per_cm3": {"300 K": 3e+20, "600 K": 5e+20, "900 K": 7e+20}, "seebeck_coefficient_at_that_power_factor_microvolt_per_K": {"300 K": -145, "600 K": -172, "900 K": -185}, "gap_of_these_bands_eV": 2.47}, "ground_state": {"method": "r²SCAN", "program": "dft", "energy_above_hull_meV_per_atom": 0, "magnetic_order": "none"}, "notes_on_the_results": {"notes": ["The bands are r²SCAN's, corrected by a fit to HSE06's own levels at 36 k-points. Near the edges the fit misses a point that is left out of it by about 7 meV, on average.", "The bands have a gap of 2.47 eV, against a gap of 1.79 eV in r²SCAN with spin–orbit coupling.", "Within 0.3 eV of their bottom, the conduction bands have minima at the zone-boundary point k = (0.5, 0, 0.5) (3 valleys) and at a point near k = (0.08, 0.08, 0) (one valley, in one spin–orbit branch, 0.29 eV higher). Here k is in the reciprocal axes of the conventional cell. Valleys with a barrier of under 15 meV between them count as one. Where the coupling parts the spins, a valley that is named for a point may lie beside it."]}, "run_times": {"this_property": ["r²SCAN+SOC single point with band energies, 5 runs (8 atoms, 54 k-points): from 12 s (bands at 19 k-points) to 28 s (bands at 72 k-points) on 16 vCPUs (AMD EPYC), summing to 1.8 min.", "r²SCAN+SOC single point with band energies (8 atoms, 54 k-points, bands at 6 k-points): 24 s on 4 vCPUs (AMD EPYC).", "Gaussian-process model of a hybrid's correction to the bands, 3 runs: 2 to 3 s each on 4 vCPUs (AMD EPYC), summing to 7 s.", "HSE06+SOC single point with band energies, 2 runs (8 atoms, 3×3×3 k-mesh, light settings): 2.9 min (bands at 12 k-points) and 4.7 min (bands at 18 k-points) on 16 vCPUs (AMD EPYC).", "BoltzTraP2, band interpolation and Boltzmann transport (8 atoms, 18 bands, 233 irreducible k-points): 10 s on 4 vCPUs (AMD EPYC).", "BoltzTraP2, band interpolation and search for valleys (8 atoms, 18 bands, 233 irreducible k-points): 4 s on 4 vCPUs (AMD EPYC).", "Together these used 2.5 vCPU-hours."]}}